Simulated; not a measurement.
{"formula": "La(SeO3)F", "space_group": "P-1", "property": "band gap", "method": {"name": "HSE06, without phonons or spin–orbit coupling, but for the values that name the coupling", "program": "dft", "known_error": "In our tests on crystals other than halides to which it gave 4 to 6 eV, HSE06 missed 14 measured band gaps by 0.4 eV on average, nearly always too narrow, and 28 edges of absorption by as much, either way."}, "notes": ["HSE06's band edges were sought on its k-mesh, at points where the ground state's bands lie at or near their edges, and where its own levels pointed to a narrower gap. So a place that symmetry doesn't fix is usually taken from those bands, and is only rough.", "Coordinates of k are in the reciprocal axes of the conventional cell."], "caution": "The crystal's structure or ground state is in some doubt; see the notes after the results.", "structure": {"cell": {"a": 4.672, "b": 6.799, "c": 7.368, "alpha": 92.66, "beta": 94.56, "gamma": 97.56}, "sites": [["La", "2i", 0.0498, 0.1484, 0.2588], ["Se", "2i", 0.1853, 0.3485, 0.777], ["O", "2i", 0.0375, 0.1845, 0.9262], ["O", "2i", 0.071, 0.5047, 0.2613], ["O", "2i", 0.1242, 0.1807, 0.5913], ["F", "2i", 0.4491, 0.8288, 0.7566]], "relaxed_in": "r²SCAN", "starting_structure": "a guess, made by putting other elements into another crystal's structure, and relaxing or resizing it with learned potentials"}, "values": {"band_gap_eV": 5.87, "gap_type": "direct", "valence_top_at": "near k = (−0.49, 0.09, 0.37)", "conduction_bottom_at": "near k = (−0.49, 0.09, 0.37)", "least_direct_gap_eV": 5.87, "band_gap_with_spin_orbit_eV": 5.86}, "ground_state": {"method": "r²SCAN", "program": "dft", "energy_above_hull_meV_per_atom": 57, "band_gap_eV": 4.78, "magnetic_order": "none"}, "notes_on_the_results": {"notes": ["The valence bands are as high at a point near k = (−0.47, 0.13, 0.21), to within 0.01 eV.", "The gap with spin–orbit coupling is HSE06's, less the 0.01 eV that the coupling takes from the gap in r²SCAN on this structure.", "The remaining notes are on the crystal's structure and ground state.", "Another structure of this formula, one from the Materials Project in space group P2_1/c, lies 53 meV per atom below the crystal."]}, "run_times": {"this_property": ["HSE06 single point with band energies (12 atoms, 24 k-points, bands at 7 k-points): 13 s on 16 vCPUs (AMD EPYC).", "r²SCAN+SOC single point with band energies (12 atoms, 40 k-points, with a search for the band edges over many further k-points): 16 s on 16 vCPUs (AMD EPYC).", "Together these used 7.7 vCPU-minutes.", "Of these, the runs added for a study of the band edges with spin–orbit coupling (methods run: r²SCAN+SOC) used 4.3 vCPU-minutes.", "A calculation may also rest on runs that weren't added for it."]}}